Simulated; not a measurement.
{"formula": "Na3Y2ScS6", "space_group": "C2/m", "property": "spin–orbit splittings at the band edges", "method": {"name": "r²SCAN with spin–orbit coupling", "program": "dft", "known_error": "In our tests on 11 semiconductors with no atom heavier than tellurium, r²SCAN's split-off energies were typically 5% under the measured ones (in Carrier and Wei, arXiv:cond-mat/0403409), while its gaps are usually too narrow, and its spin splittings have had only one test against measurement (Sakano et al., arXiv:1205.3005)."}, "notes": ["The bands, and so the gap, were made self-consistent with spin–orbit coupling, with no atom moved.", "The crystal has an inversion, which with time reversal keeps every level twofold, so no band's spins are split.", "Coordinates of k are in the reciprocal axes of the conventional cell.", "The remaining notes are on the crystal's structure and ground state.", "The gap in r²SCAN is typically 20 to 30% too narrow, by our tests."], "structure": {"cell": {"a": 6.766, "b": 11.721, "c": 6.98, "beta": 108.88}, "sites": [["Na", "2a", 0, 0, 0], ["Na", "4g", 0, 0.3329, 0], ["Y", "4h", 0, 0.1666, 0.5], ["Sc", "2d", 0, 0.5, 0.5], ["S", "4i", 0.2539, 0, 0.7236], ["S", "8j", 0.2355, 0.3394, 0.7249]], "relaxed_in": "r²SCAN", "starting_structure": "a calculated one from the Alexandria database"}, "values": {"r²SCAN_gap_without_the_coupling_eV": 2.45, "r²SCAN_gap_with_the_coupling_eV": 2.42, "valence_top_at": "Γ", "conduction_bottom_at": "zone-boundary point k = (0, 1, 0)", "valence_split_off_energy_eV": 0.1, "valence_spin_splitting_meV": 0, "valence_spin_splitting_coefficient_α_eV_Å": 0, "conduction_spin_splitting_meV": 0, "conduction_spin_splitting_coefficient_α_eV_Å": 0}, "ground_state": {"method": "r²SCAN", "program": "dft", "energy_above_hull_meV_per_atom": 8, "magnetic_order": "none"}, "notes_on_the_results": {"notes": ["Without the coupling, the valence edge at Γ has three levels within 188 meV. With it, the second pair of levels there lies 58 meV lower than the first, and the third 234 meV lower. That fits one threefold level which the crystal field has split, with a split-off energy of 102 meV, though the levels' orbitals weren't examined.", "Without the coupling, the conduction edge isn't a threefold level that lies clear of the other bands, so it gets no split-off energy."]}, "run_times": {"this_property": ["r²SCAN+SOC single point with band energies (12 atoms, 36 k-points, with a search for the band edges over many further k-points): 12 s on 16 vCPUs (Intel Xeon)."]}}